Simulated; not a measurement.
{"formula": "BaNiRuP2", "space_group": "I-4m2", "property": "orbital make-up of the electronic states", "method": {"name": "r²SCAN, with Löwdin's projections of the states", "program": "our DFT code", "known_error": "In our tests on 61 crystals, our DFT code and VASP agreed within 0.05 eV on a centre and 1 point on a share nine times in ten, but another choice of orbitals often changes a share by 10 to 60% of itself, and typically moves a centre by 0.1 eV, or by 0.3 for an early metal's d and 0.7 for a metal's p."}, "notes": ["Our DFT code projects the states on free atoms' orbitals, made orthogonal by Löwdin's method, and our own script averages over energy, so counts and shares are approximate.", "A shell's centre is the mean energy of the middle 80% of its filled states, over all its element's atoms, and its marks are the means around their 10% and 90% points. Its count includes its share of the bonds, so a formally empty shell has one too.", "Energies are from the Fermi level, and states are counted down to −12 eV, or −17 for Ba 5p and P 3p. A shell may have gaps between its marks, so its centre is a mean and needn't be a level. Weight in a distant band can pull a mark far out, and the centre too.", "Densities of states are of both spins, and are converged to about 5%, except beside narrow peaks and in dips. Those at the Fermi level are averaged over about 0.1 eV, so beside a steep edge they take in its tail.", "The rest of the states lies in shells that aren't named, such as most elements' outer s, or in no orbital, as between the atoms. Most metals' empty p shells aren't projected on, so their neighbours' counts and shares take in part of that weight.", "The empty d shell of Ba is projected on for the shares, and not for the counts.", "The d shell of Ba is wide enough to take in part of the neighbours' states, so its weight at the Fermi level can be too high.", "These states are calculated without spin–orbit coupling, which would split Ba 5p."], "caution": "The crystal's structure or ground state is in some doubt; see the notes after the results.", "values": {"filled_shells": {"Ba 5p": {"electrons_per_atom": 6.0, "centre_eV": -14.12, "lower_mark_eV": -14.7, "upper_mark_eV": -13.0}, "Ni 3d": {"electrons_per_atom": 8.8, "centre_eV": -2.73, "lower_mark_eV": -4.7, "upper_mark_eV": -1.5}, "Ru 4d": {"electrons_per_atom": 7.5, "centre_eV": -3.47, "lower_mark_eV": -6.4, "upper_mark_eV": -1.1}, "P 3p": {"electrons_per_atom": 3.9, "centre_eV": -4.38, "lower_mark_eV": -6.2, "upper_mark_eV": -1.4}}, "states_at_the_fermi_level_per_eV_per_atom": 0.62, "mean_states_per_eV_per_atom_in_ranges_from_the_fermi_level": {"−1.5 to 0 eV": 0.39, "−0.3 to 0 eV": 0.59, "0 to 0.3 eV": 0.65, "0 to 1.5 eV": 0.63}, "shares_at_the_fermi_level_percent": {"Ru 4d": 28, "P 3p": 25, "Ba 5d": 19, "Ni 3d": 18, "the rest": 11}, "states_at_the_fermi_level_per_eV_per_atom_of_its_element": {"Ba 5d": 0.58, "Ni 3d": 0.57, "Ru 4d": 0.86, "P 3p": 0.38}}, "structure": {"cell": {"a": 3.872, "c": 12.713}, "sites": [["Ba", "2a", 0, 0, 0], ["Ni", "2c", 0, 0.5, 0.25], ["Ru", "2d", 0, 0.5, 0.75], ["P", "4e", 0, 0, 0.346]], "relaxed_in": "r²SCAN", "starting_structure": "a calculated one from the Alexandria database"}, "ground_state": {"method": "r²SCAN", "program": "our DFT code", "energy_above_hull_meV_per_atom": 37, "magnetic_order": "ferromagnetic", "kind_of_order_is_decided_in_this_method": false}, "notes_on_the_results": {"notes": ["Within 1.5 eV of the Fermi level the density of states, per eV and atom and averaged over about 0.1 eV, is highest (0.89) at +0.40 eV. Within 1.5 eV of the Fermi level it is lowest (0.25) at −0.70 eV.", "The remaining notes are on the crystal's structure and ground state.", "The magnetic order is undecided, since the lowest states are too close to rank with confidence. DFT often gives a metal weak moments that the real one lacks, so this one's may not be real."]}, "run_times": {"this_property": ["Our DFT code, r²SCAN single point with density of states, 2 runs (5 atoms, 10×10×10 k-mesh, 18×18×18 k-mesh for the density of states, spin-polarised): 44 to 47 s each on 16 vCPUs (AMD EPYC).", "Of these, the runs added for the analysis of the shells (methods run: r²SCAN) used 12 vCPU-minutes.", "Of these, the runs added for the analysis of the Fermi level (methods run: r²SCAN) used 13 vCPU-minutes.", "A calculation may also rest on runs that weren't added for it."]}}